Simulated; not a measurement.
{"formula": "Bi2(O2)F6", "space_group": "P2_1/c", "property": "magnetic ground state among collinear orders", "method": {"name": "r²SCAN", "program": "dft", "known_error": "On insulators without a U in our tests, it told rightly whether a magnet has a net moment or is an antiferromagnet in 124 of 135, missed measured ordered moments by 0.4 μB on average, and gave an order to 9 of 22 that really have none. Its competing phases and elements may have used any of our builds. Put on one zero, their energies agreed within 0.13 meV per atom in nine of ten, but about one magnetic run in fifty ended in another state."}, "notes": ["The formula unit of a net moment is BiOF₃.", "The moments are spins alone, and a site's is that within a sphere whose radius is about 0.4 of its atom's shortest bond.", "The values with spin–orbit coupling rest on a further run, with no atom moved and the spins started along c. All the others leave it out.", "Where the moments lie on non-metals, the gap in r²SCAN can be far narrower than a hybrid functional's."], "caution": "Some of these results are doubtful; see the notes after them.", "values": {"magnetic_order": "antiferromagnetic", "kind_of_order_is_decided_in_this_method": false, "net_moment_μB_per_formula_unit": 0.0, "site_moments_μB": {"O": [0.56, -0.56]}, "with_spin_orbit": {"sizes_of_spin_moments_μB": {"O": 0.56}}, "without_it_on_the_same_k_points": {"sizes_of_spin_moments_μB": {"O": 0.56}}, "list_of_orders": [{"order": "the ground state's order (spins opposed in all of the O–O pairs at 3.59 Å, half at 5.34 Å and all at 6.34 Å)", "energy_meV_per_magnetic_atom": -0.5}, {"order": "spins opposed in all of the O–O pairs at 3.59 Å, half at 5.34 Å and none at 6.34 Å", "energy_meV_per_magnetic_atom": -0.5}, {"order": "spins opposed in all of the O–O pairs at 3.59 Å, all at 5.34 Å and half at 6.34 Å", "energy_meV_per_magnetic_atom": -0.4}, {"order": "spins opposed in none of the O–O pairs at 3.59 Å, none at 5.34 Å and all at 6.34 Å", "energy_meV_per_magnetic_atom": 0.0}, {"order": "parallel spins", "energy_meV_per_magnetic_atom": 0}]}, "structure": {"cell": {"a": 4.386, "b": 11.662, "c": 5.943, "beta": 94.75}, "sites": [["Bi", "4e", 0.2169, 0.1522, 0.4602], ["O", "4e", 0.1089, 0.5097, 0.5656], ["F", "4e", 0.051, 0.723, 0.3759], ["F", "4e", 0.2484, 0.5647, 0.0505], ["F", "4e", 0.4099, 0.1815, 0.8174]], "relaxed_in": "r²SCAN", "starting_structure": "a calculated one from the Alexandria database"}, "ground_state": {"method": "r²SCAN", "program": "dft", "energy_above_hull_meV_per_atom": 95}, "notes_on_the_results": {"notes": ["By their coarse meshes of k-points, the list's energies can be several meV off.", "The lowest orders that were compared lie within 1 meV per magnetic atom of each other, so in this method the crystal would order only below about 10 K, if at all, unless other pairs of spins couple more strongly.", "The magnetic order is undecided, since the lowest states are too close to rank with confidence. One of them has a net moment of 1.0 μB per formula unit, and the values are for another. Spins are parallel out to 1.20 Å, and opposed in all of the O–O pairs at 3.59 Å and in all at 4.39 Å. The spins form alternating (1 0 −2) layers, 2.6 Å apart.", "This is the lowest state found from eight collinear starts. The list's distances and energies, per O, are from rougher runs with fewer k-points, on the structure relaxed from parallel spins. With the full k-points, and relaxed only where that promised a gain, this state lies 0.5 meV per O below parallel spins. Relaxing this order promised next to no gain, so its structure is the one to which the parallel start relaxed. The gap depends on the order: in r²SCAN and on the same k-points, another state, with a net moment of 1.0 μB per formula unit, has a gap that is 0.12 eV narrower. The list leaves out further states, from 0.0 up."]}}